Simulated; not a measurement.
{"formula": "C8H16CuN8Ni", "space_group": "P-1", "property": "orbital make-up of the electronic states", "method": {"name": "r²SCAN+rVV10, with Löwdin's projections of the states", "program": "our DFT code", "known_error": "In our tests on 61 crystals, our DFT code and VASP agreed within 0.05 eV on a centre and 1 point on a share nine times in ten, but another choice of orbitals often changes a share by 10 to 60% of itself, and typically moves a centre by 0.1 eV, or by 0.3 for an early metal's d and 0.7 for a metal's p."}, "notes": ["Our DFT code projects the states on free atoms' orbitals, made orthogonal by Löwdin's method, and our own script averages over energy, so counts and shares are approximate.", "A shell's centre is the mean energy of the middle 80% of its filled states, over all its element's atoms, and its marks are the means around their 10% and 90% points. Its count includes its share of the bonds, so a formally empty shell has one too.", "Energies are from the valence-band top, and states are counted down to −12 eV. A shell may have gaps between its marks, so its centre is a mean and needn't be a level. Weight in a distant band can pull a mark far out, and the centre too.", "The shares of the highest filled and the lowest empty state are means over any states that are degenerate with them. Those within 0.3 eV can differ, since a flatter band nearby can outweigh that state.", "The rest of the states lies in shells that aren't named, such as most elements' outer s, or in no orbital, as between the atoms. Most metals' empty p shells aren't projected on, so their neighbours' counts and shares take in part of that weight.", "The remaining notes are on the crystal's structure and ground state.", "Without a U, the gap in r²SCAN+rVV10 of a compound with moments on an open d shell can be several times too narrow.", "r²SCAN+rVV10 can choose the wrong magnetic order, or give one to a crystal that really has none."], "caution": "Some of these results are doubtful; see the notes after them.", "structure": {"cell": {"a": 6.367, "b": 6.923, "c": 7.831, "alpha": 105.86, "beta": 91.54, "gamma": 107.15}, "sites": [["Cu", "1a", 0, 0, 0], ["Ni", "1h", 0.5, 0.5, 0.5], ["C", "2i", 0.2265, 0.0621, 0.7009], ["C", "2i", 0.2971, 0.2752, 0.8415], ["C", "2i", 0.2824, 0.5773, 0.4033], ["C", "2i", 0.4032, 0.247, 0.3226], ["N", "2i", 0.1132, 0.2819, 0.951], ["N", "2i", 0.1621, 0.898, 0.7937], ["N", "2i", 0.1444, 0.6174, 0.3324], ["N", "2i", 0.3412, 0.0918, 0.2037], ["H", "2i", 0.0103, 0.6997, 0.1232], ["H", "2i", 0.0805, 0.0489, 0.617], ["H", "2i", 0.0751, 0.7555, 0.7061], ["H", "2i", 0.1594, 0.4041, 0.0662], ["H", "2i", 0.3025, 0.8807, 0.844], ["H", "2i", 0.3365, 0.4028, 0.7784], ["H", "2i", 0.357, 0.042, 0.6169], ["H", "2i", 0.4436, 0.2923, 0.9275]], "relaxed_in": "r²SCAN+rVV10", "starting_structure": "a measured one from the Crystallography Open Database"}, "values": {"filled_shells": {"Cu 3d": {"electrons_per_atom": 9.3, "centre_eV": -2.21, "lower_mark_eV": -4.5, "upper_mark_eV": -0.7}, "Ni 3d": {"electrons_per_atom": 8.6, "centre_eV": -2.04, "lower_mark_eV": -5.7, "upper_mark_eV": -0.9}, "C 2p": {"electrons_per_atom": 2.7, "centre_eV": -5.21, "lower_mark_eV": -8.6, "upper_mark_eV": -3.1}, "N 2p": {"electrons_per_atom": 3.8, "centre_eV": -4.9, "lower_mark_eV": -8.6, "upper_mark_eV": -2.4}, "H 1s": {"electrons_per_atom": 0.6, "centre_eV": -6.58, "lower_mark_eV": -10.3, "upper_mark_eV": -3.4}}, "shares_within_0.3_eV_of_the_valence_band_top_percent": {"N 2p": 52, "Cu 3d": 33, "H 1s": 3, "C 2p": 2, "Ni 3d": 1, "the rest": 9}, "shares_within_0.3_eV_of_the_conduction_band_bottom_percent": {"Cu 3d": 56, "N 2p": 33, "H 1s": 2, "C 2p": 2, "the rest": 8}, "shares_of_the_highest_filled_state_percent": {"N 2p": 52, "Cu 3d": 33, "H 1s": 3, "C 2p": 2, "Ni 3d": 1, "the rest": 8}, "shares_of_the_lowest_empty_state_percent": {"Cu 3d": 55, "N 2p": 32, "C 2p": 2, "H 1s": 2, "the rest": 9}, "other_spins_edge_below_the_valence_band_top_eV": 0.42, "other_spins_edge_above_the_conduction_band_bottom_eV": 0.72, "top_and_bottom_have_opposite_spins": true}, "ground_state": {"method": "r²SCAN+rVV10", "program": "our DFT code", "energy_above_hull_meV_per_atom": 163, "magnetic_order": "ferromagnetic", "kind_of_order_is_decided_in_this_method": false}, "notes_on_the_results": {"notes": ["What a shell has below the lowest energy that is counted, as in the 2s bands of N, O and F, is left out, so its count can be short. That limit may run through a band here, so the marks and centres of H 1s may depend on it.", "The remaining notes are on the crystal's structure and ground state.", "Its volume ends 8% smaller than in the measured structure from which it began. The calculation leaves out thermal and zero-point expansion.", "The magnetic order is undecided, since the lowest states are too close to rank with confidence.", "The gap depends on the order: in r²SCAN+rVV10 and on the same k-points, another state, with opposed spins and no net moment, has a gap that is 0.06 eV wider."]}, "run_times": {"this_property": ["Our DFT code, r²SCAN+rVV10 single point with density of states (34 atoms, 4×4×4 k-mesh, 648-point k-mesh for the density of states, spin-polarised): 1.9 min on 16 vCPUs (AMD EPYC)."]}}